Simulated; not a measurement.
{"formula": "Li3SrMnN3", "space_group": "R-3", "property": "phonon spectrum", "method": {"name": "harmonic phonons by finite displacements in r²SCAN", "program": "The DFT code for the forces and phonopy 4.13 for the interpolation, with our own scripts for the force constants and sums", "known_error": "In our tests of r²SCAN on magnetic insulators, mostly with a U, the highest optical frequency at Γ, without any longitudinal shift, was typically 1% from the measured one and at worst 35% (17 crystals), and the entropy, which lacks the spins' part, up to 22% too low (4)."}, "notes": ["The force constants are from frozen waves at 4 distinct wavevectors, on a superlattice that is at least 11 Å across.", "The LO–TO splitting is from Born charges and ε∞ found by perturbation theory with PBEsol+U, on the crystal as relaxed in PBEsol+U, with a U of 3.9 eV on Mn, so the longitudinal modes and the highest frequency are less sure than the rest.", "The optical frequencies at Γ are without the shift of the longitudinal modes.", "The sums over the modes are given whether or not the crystal survives to each temperature, and leave out anharmonicity, thermal expansion and the spins' part.", "An instability between the calculated wavevectors could be missed, as could a weak one to a uniform strain.", "The Debye temperature is that of a Debye spectrum with the same mean frequency, and can lie far from the usual one, which rests on the sound waves.", "The dispersion's lines are in the reciprocal axes of the conventional cell, and run from Γ up to the wave that doubles the primitive cell. A point with * is interpolated, which is least sure for the lowest branches, and can make a real mode imaginary. At ζ = 0 the longitudinal modes have their shift for that direction.", "Wavevectors q are in the reciprocal axes of the conventional cell.", "The remaining notes are on the crystal's structure and ground state.", "r²SCAN can choose the wrong magnetic order, or give one to a crystal that really has none."], "caution": "The crystal's structure or ground state is in some doubt; see the notes after the results.", "values": {"has_imaginary_modes": false, "highest_frequency_cm-1": 813, "optical_frequencies_at_gamma_cm-1": [113, 139, 139, 153, 153, 174, 188, 188, 239, 277, 277, 294, 294, 296, 300, 309, 309, 319, 319, 326, 357, 377, 397, 397, 418, 418, 422, 439, 439, 457, 457, 471, 487, 526, 526, 534, 537, 537, 539, 710, 710, 726, 726, 773, 797], "highest_longitudinal_frequency_at_gamma_cm-1": 813, "frequencies_at_zone_boundary_cm-1": {"q = (0, 0, 3/2)": [84, 84, 108, 123, 123, 133, 158, 158, 170, 170, 191, 201, 277, 277, 288, 294, 294, 314, 314, 315, 316, 316, 334, 359, 379, 398, 398, 412, 417, 417, 440, 440, 457, 457, 481, 524, 524, 531, 536, 538, 538, 579, 716, 716, 720, 720, 787, 799], "q = (1/2, 0, 1/2)": [92, 104, 111, 114, 141, 152, 155, 166, 193, 207, 210, 229, 236, 258, 267, 276, 289, 294, 295, 317, 324, 333, 347, 360, 379, 391, 393, 404, 405, 420, 433, 441, 453, 454, 458, 490, 520, 527, 530, 537, 558, 568, 730, 738, 758, 771, 802, 808], "q = (0, 1/2, 1)": [94, 111, 111, 117, 142, 147, 162, 176, 186, 199, 201, 225, 241, 253, 272, 288, 291, 300, 309, 311, 324, 327, 352, 359, 372, 384, 392, 400, 404, 414, 429, 443, 452, 452, 476, 480, 519, 526, 530, 537, 554, 567, 736, 739, 774, 777, 780, 806]}, "dispersion_cm-1": {"(ζ, 0, 0)": {"ζ = 0": [0, 0, 0, 113, 139, 153, 153, 160, 174, 188, 188, 239, 277, 284, 294, 294, 296, 300, 309, 309, 319, 319, 326, 357, 377, 397, 413, 418, 418, 422, 439, 452, 457, 457, 471, 487, 526, 534, 537, 537, 539, 559, 710, 710, 726, 773, 797, 813], "ζ = 3/4*": [83, 90, 110, 117, 141, 149, 150, 165, 180, 188, 193, 220, 261, 269, 273, 283, 290, 304, 313, 316, 322, 328, 337, 363, 367, 387, 395, 407, 415, 418, 441, 448, 452, 459, 474, 495, 521, 529, 531, 540, 555, 564, 721, 729, 740, 765, 789, 803], "ζ = 3/2": [94, 111, 111, 117, 142, 147, 162, 176, 186, 199, 201, 225, 241, 253, 272, 288, 291, 300, 309, 311, 324, 327, 352, 359, 372, 384, 392, 400, 404, 414, 429, 443, 452, 452, 476, 480, 519, 526, 530, 537, 554, 567, 736, 739, 774, 777, 780, 806]}, "(ζ, ζ, 0)": {"ζ = 0": [0, 0, 0, 113, 139, 153, 153, 160, 174, 188, 188, 239, 277, 284, 294, 294, 296, 300, 309, 309, 319, 319, 326, 357, 377, 397, 413, 418, 418, 422, 439, 452, 457, 457, 471, 487, 526, 534, 537, 537, 539, 559, 710, 710, 726, 773, 797, 813], "ζ = 1/3*": [83, 110, 115, 133, 133, 154, 160, 180, 188, 203, 210, 217, 241, 248, 270, 277, 284, 292, 309, 309, 325, 337, 353, 355, 379, 384, 391, 404, 406, 414, 441, 444, 451, 455, 461, 478, 521, 522, 524, 541, 559, 567, 738, 751, 761, 774, 790, 808], "ζ = 1/2": [94, 111, 111, 117, 142, 147, 162, 176, 186, 199, 201, 225, 241, 253, 272, 288, 291, 300, 309, 311, 324, 327, 352, 359, 372, 384, 392, 400, 404, 414, 429, 443, 452, 452, 476, 480, 519, 526, 530, 537, 554, 567, 736, 739, 774, 777, 780, 806]}, "(0, 0, ζ)": {"ζ = 0": [0, 0, 0, 113, 139, 139, 153, 153, 188, 188, 193, 239, 277, 277, 294, 294, 296, 309, 309, 315, 319, 319, 327, 362, 377, 397, 397, 418, 418, 422, 439, 439, 457, 457, 487, 526, 526, 529, 537, 537, 539, 560, 710, 710, 726, 726, 782, 797], "ζ = 3/4*": [55, 55, 83, 111, 133, 133, 155, 155, 181, 181, 193, 224, 277, 277, 292, 294, 294, 311, 311, 315, 318, 318, 331, 357, 383, 397, 397, 417, 418, 418, 439, 439, 457, 457, 483, 525, 525, 530, 537, 538, 538, 571, 712, 712, 724, 724, 785, 798], "ζ = 3/2": [84, 84, 108, 123, 123, 133, 158, 158, 170, 170, 191, 201, 277, 277, 288, 294, 294, 314, 314, 315, 316, 316, 334, 359, 379, 398, 398, 412, 417, 417, 440, 440, 457, 457, 481, 524, 524, 531, 536, 538, 538, 579, 716, 716, 720, 720, 787, 799]}}, "density_of_states": {"bin_width_cm-1": 50, "percent_of_modes": [0, 3, 8, 10, 5, 10, 11, 9, 11, 8, 9, 4, 0, 0, 5, 5, 2]}, "mean_frequency_cm-1": 383, "mean_frequency_by_element_cm-1": {"Li": 419, "Sr": 134, "Mn": 318, "N": 453}, "debye_temperature_of_the_mean_frequency_K": 736, "widest_gap_cm-1": 131, "branch_groups": [{"branches": 30, "range_cm-1": [0, 422], "kinetic_energy_percent": {"N": 34, "Li": 31, "Sr": 20, "Mn": 15}}, {"branches": 12, "range_cm-1": [429, 579], "kinetic_energy_percent": {"Li": 71, "N": 26}}, {"branches": 6, "range_cm-1": [710, 813], "kinetic_energy_percent": {"N": 80, "Mn": 17}}], "zero_point_energy_meV_per_atom": 71.3, "vibrational_free_energy_meV_per_atom": {"50 K": 71, "100 K": 70, "200 K": 63, "298 K": 49, "600 K": -29, "1000 K": -188}, "vibrational_entropy_J_per_K_mol_atoms": {"50 K": 0.7, "100 K": 3.4, "200 K": 10.5, "298 K": 17.1, "600 K": 31.8, "1000 K": 43.9}, "isochoric_heat_capacity_J_per_K_mol_atoms": {"50 K": 1.9, "100 K": 6.4, "200 K": 14.3, "298 K": 18.5, "600 K": 22.9, "1000 K": 24.2}, "isochoric_specific_heat_at_298_K_J_per_g_K": 0.722, "mean_on_site_force_constant_N_per_m": {"Li": 77, "Sr": 110, "Mn": 477, "N": 205}, "rms_displacement_along_one_axis_at_298_K_Å": {"Li": 0.103, "Sr": 0.081, "Mn": 0.063, "N": 0.081}, "rms_displacement_along_one_axis_at_0_K_Å": {"Li": 0.08, "Sr": 0.04, "Mn": 0.037, "N": 0.058}, "rms_displacement_by_axis_at_298_K_Å": {"Li": {"c": 0.098, "perpendicular to c": 0.106}, "Sr": {"c": 0.083, "perpendicular to c": 0.08}, "Mn": {"c": 0.067, "perpendicular to c": 0.06}, "N": {"c": 0.086, "perpendicular to c": 0.078}}}, "structure": {"cell": {"a": 5.822, "c": 18.981}, "sites": [["Li", "18f", 0.0256, 0.3933, 0.3691], ["Sr", "6c", 0, 0, 0.1625], ["Mn", "6c", 0, 0, 0.4335], ["N", "18f", 0.0052, 0.2945, 0.5903]], "relaxed_in": "r²SCAN", "starting_structure": "a measured one from the Crystallography Open Database"}, "ground_state": {"method": "r²SCAN", "program": "dft", "energy_above_hull_meV_per_atom": 0, "magnetic_order": "antiferromagnetic"}, "notes_on_the_results": {"notes": ["The zone's boundary is listed only where a wave doubles the cell. The softest mode there has 82% of its kinetic energy on Sr, and moves the atoms mostly perpendicular to c. Sr moves furthest.", "The forces are those of its calculated antiferromagnetic order at 0 K.", "The remaining notes are on the crystal's structure and ground state.", "Without a U, the gap in r²SCAN of a compound with moments on an open d shell can be several times too narrow."]}, "run_times": {"this_property": ["r²SCAN single point, 73 runs (spin-polarised): from 18 s (16 atoms, 200 k-points) to 60 s (32 atoms, 100 k-points) on 16 vCPUs (AMD EPYC), summing to 53 min.", "PBEsol+U single point (16 atoms, 4×4×4 k-mesh, spin-polarised): 15 s on 4 vCPUs (AMD EPYC).", "PBEsol+U single point (16 atoms, 245 k-points, spin-polarised): 13 s on 16 vCPUs (AMD EPYC).", "PBEsol+U relaxation (16 atoms, 4×4×4 k-mesh, spin-polarised, 7 steps): 13 s on 16 vCPUs (AMD EPYC).", "PBEsol+U single point with band energies, 3 runs (16 atoms, 245 k-points, spin-polarised): from 12 s (bands at 15 k-points) to 19 s (bands at 54 k-points) on 16 vCPUs (AMD EPYC), summing to 46 s.", "PBEsol+U DFPT permittivity and Born charges with their ground state (16 atoms, 162 k-points, further k-points of its own for the field's response, spin-polarised): 37 s on 16 vCPUs (AMD EPYC).", "phonopy, phonon spectrum and thermal properties from given force constants (16 atoms): 8 s on 4 vCPUs (AMD EPYC).", "phonopy, phonon density of states from given force constants (16 atoms): 4 s on 4 vCPUs (AMD EPYC).", "phonopy, phonon dispersion from given force constants (16 atoms): 2 s on 4 vCPUs (AMD EPYC).", "Together these used 15 vCPU-hours."]}}